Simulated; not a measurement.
{"formula": "AsP", "space_group": "R-3m", "property": "one free layer's structure and bands, and the energy to peel it off the crystal", "method": {"name": "r²SCAN+rVV10, with HSE06 for the gap that is marked so", "program": "dft", "known_error": "In our tests its exfoliation energies lay within the wide scatter of measurements for three crystals and 35% under the one measurement for a fourth, the gaps of 11 monolayers were on average a fifth narrower than tunnelling spectra give on a substrate (which itself narrows them), and the ionisation energies of three dichalcogenides were within 0.15 eV of the usual values on a substrate, so that with the narrow gaps their affinities came out 0.4 to 0.6 eV too large, while wide-gap BN's ionisation energy was 1.5 eV too small. Those tests were all without HSE06."}, "notes": ["Those differ slightly, which adds to the error of any difference between the runs, and can by itself fail a check.", "Energies are for each Å² that the layer has in the crystal.", "The layer is polar, so its ionisation energies and affinities are for its lower face and then its upper one, by the heights in its structure.", "The layer's values leave out spin–orbit coupling.", "The layer was relaxed with about 14 Å of vacuum between its images, keeping its symmetry, and wasn't tested for distortions or unstable vibrations. Its cell is converged to about 0.3% by its stress, with any steps made between relaxations in fixed cells.", "The space group and the ground state are the bulk crystal's, as are the sizes of the errors in the later notes, though their warnings about the method hold for the layer too."], "caution": "Some of these results are doubtful; see the notes after them.", "values": {"exfoliation_energy_meV_per_Å2": 19.0, "exfoliation_energy_meV_per_atom": 103, "exfoliation_energy_without_relaxing_the_layer_meV_per_Å2": 24.4, "exfoliation_energy_from_a_better_stacking_meV_per_Å2": 19.9, "layer_band_gap_eV": 2.15, "layer_gap_is_direct": false, "layer_least_direct_gap_eV": 2.43, "layer_valence_top_at": "Γ", "layer_conduction_bottom_at": "a point 0.7 of the way from Γ to M", "layer_band_gap_hse06_eV": 2.54, "layer_ionisation_energy_eV": [6.34, 5.87], "layer_electron_affinity_eV": [4.2, 3.72], "layer_step_in_vacuum_level_eV": 0.47, "layer_magnetic_order": "none", "layer_thickness_between_outermost_nuclei_Å": 1.3, "layer_strain_when_freed_percent": -3.2, "layer_spacing_in_the_crystal_Å": 3.77, "shortest_contact_between_layers_Å": 2.76}, "structure": {"free_layer": {"layer_group_in_its_standard_setting": "p3m1", "cell": {"a": 3.419, "b": 3.419, "gamma": 120.0}, "columns": ["element", "x", "y", "height_Å"], "atoms": [["As", 0.0, 0.0, 0.651], ["P", 0.3333, 0.6667, -0.651]], "relaxed_in": "r²SCAN+rVV10"}, "bulk_crystal": {"cell": {"a": 3.534, "c": 22.62}, "sites": [["As", "6c", 0, 0, 0.0962], ["P", "6c", 0, 0, 0.3743]], "relaxed_in": "r²SCAN+rVV10", "starting_structure": "a calculated one from the Alexandria database"}}, "ground_state": {"method": "r²SCAN+rVV10", "program": "dft", "energy_above_hull_meV_per_atom": 47, "magnetic_order": "none"}, "notes_on_the_results": {"notes": ["By an estimate from runs of rigid layers, the crystal would gain 0.9 meV/Å² by sliding its layers to another stacking.", "Where the edges lie is less sure than the gap, since other valleys may come close.", "In HSE06, by the DFT code, at the same positions and without spin–orbit coupling or a dipole correction, the layer's gap is 2.54 eV, indirect by 0.38 eV. The crystal's gap in HSE06 is zero.", "The shortest contact between the crystal's layers is P–P, which may be partly a chemical bond, unlike those in the van der Waals crystals of our tests.", "The remaining notes are on the crystal's structure and ground state.", "Another structure of this formula, one from the Materials Project in space group C2/m, lies 22 meV per atom below the crystal."]}, "run_times": {"this_property": ["r²SCAN+rVV10 single point, 10 runs: from 5 s (2 atoms, 49 k-points, cell with vacuum) to 35 s (4 atoms, 2,304 k-points) on 4 vCPUs (AMD EPYC), summing to 4.4 min.", "r²SCAN+rVV10 single point, 2 runs (4 atoms, 2,304 k-points): 13 to 16 s each on 16 vCPUs (AMD EPYC).", "r²SCAN+rVV10 relaxation in a fixed cell, 4 runs (2 atoms, 256 k-points, cell with vacuum, 4 steps): 10 to 12 s each on 4 vCPUs (AMD EPYC), summing to 44 s.", "r²SCAN+rVV10 single point with band energies, 2 runs (2 atoms, 49 k-points, cell with vacuum): 11 s (bands at 69 k-points) and 11 s (bands at 71 k-points) on 4 vCPUs (AMD EPYC).", "HSE06 single point with band energies (2 atoms, 98 k-points, bands at 4 k-points, cell with vacuum): 12 s on 16 vCPUs (AMD EPYC).", "HSE06 single point with band energies (4 atoms, 256 k-points, bands at 8 k-points): 65 s on 16 vCPUs (AMD EPYC).", "Together these used 50 vCPU-minutes."]}}